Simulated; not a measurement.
{"material": "amorphous SiO₂/largely crystalline HfO₂ with an oxide layer of 50% La and 50% Ta", "family": "dipole layers between amorphous silica and largely crystalline hafnia", "design": {"dopant": "La", "codopant": "Ta", "share": 50}, "added_cations_1e14_per_cm2": {"La": 3.63, "Ta": 3.63}, "method": "Learned potentials made this structure. NEP89 quenched the two films, and PET-MAD relaxed them, and then, with every mass set to 25 u, melted the middle of the stack at 5000 K, held it at 3200 K for 4.5 ps, cooled it to 1400 K in 9 ps and then to 100 K, and relaxed it. r²SCAN at 500 eV (PAW, Γ point, dipole correction) then relaxed it for up to 12 steps, towards 0.12 eV/Å. Atoms tagged 0 stayed where the potentials put them, and those tagged 2 moved as one body. The undoped stacks' and crystalline oxides' values were calculated beforehand in the DFT code, with the same PAW files. A threshold shift is the vacuum step of a blank, which is the same stack with a layer of HfO₂, less this stack's.", "check_against_measurements": "This method missed its check: for six elements, differences between mean shifts were 0.32 V off, where 0.25 was allowed and predicting no change gives 0.44. That supports a large change's direction, and not its size. The other quantities are unchecked.", "limits": "There is no silicon channel, gate metal or fixed charge, and the layer was put at the interface by hand. The potentials have no explicit long-range electrostatics. PET-MAD's energies favour large dipoles more than r²SCAN's do, so it probably exaggerates differences between layers. The slab's free faces can set its gap. The melt's height is fixed by an assumed volume for each oxide, which the added thickness mostly repeats.", "note": "This is one small glass. Its step scatters from glass to glass by 0.6 to 1.2 V, depending on the layer, so only the mean of many is a prediction. A state's shares are as the DFT code divides it among the atoms, and another division would give other shares.", "zero_of_the_shifts": "The blank only adds HfO₂ to HfO₂, which should shift nothing, yet its vacuum step lies 0.26 ± 0.05 V from that of the stack with no layer, for an unknown cause. So the zero of these shifts is unsure by about that much, and those from the blank were mostly more negative than the measured ones.", "threshold_shift_of_all_cells_V": {"mean": -0.384, "standard_error": 0.066, "cells": 128, "mean_from_the_stack_with_no_layer": -0.119}, "r2SCAN": {"vacuum_step_hafnia_less_silica_eV": 0.222, "slab_gap_eV": 3.776, "highest_filled_state_shares": {"O": 0.95, "Si": 0.0, "Hf": 0.05, "Ta": 0.0, "La": 0.0}, "lowest_empty_state_shares": {"O": 0.37, "Si": 0.01, "Hf": 0.08, "Ta": 0.47, "La": 0.07}, "threshold_shift_V": -0.676, "largest_force_left_eV_per_angstrom": 0.093, "dopants": {"La": {"effective_coordination_number": 4.85, "oxygen_bond_angstrom": 2.388, "share_of_its_oxygens_on_Si": 0.38, "share_of_its_oxygens_on_Hf": 0.31}, "Ta": {"effective_coordination_number": 5.09, "oxygen_bond_angstrom": 1.953, "share_of_its_oxygens_on_Si": 0.24, "share_of_its_oxygens_on_Hf": 0.57}}, "Si_O_Si_bridges": 41, "oxygens_on_one_Si": 13, "O_O_bonds": 0}, "structure_from_the_learned_potentials": {"cell_angstrom": [10.5, 10.5, 30.0], "elements": "O O Si Si Si O O O Si O O Si O O Si O Si O Si Si O O O O O Si O Si O O O O Si O Si Si O O Si O O O O Si O O O O O O Si O O Si O O O O O O Si O Si O Si Si O O O Si Si O O O O O O O Hf O O Hf O Hf O Hf Hf O Hf O Hf Hf O O Hf O O O Hf O O O O O O Hf O O Hf O O Hf O O Hf O Hf O Hf O Hf Hf Hf O Hf O Hf O O O Hf O O O O O O O O O Hf O O Hf O O O O O O O O O Ta La O La Ta O O Ta Ta O La La O O O", "tags": "111000111001100110111010000111100000001000100111101011110011111010111000221111211121221112211211222122211221112111112111122122111212121122111112111111111111111111111111", "positions_angstrom": [[4.937, 9.97, 11.064], [8.625, 9.674, 10.903], [0.534, 6.059, 11.19], [5.177, 0.056, 7.002], [10.236, 8.836, 7.388], [8.065, 0.122, 8.701], [4.956, 1.898, 12.624], [2.329, 10.244, 10.485], [8.202, 10.061, 15.246], [1.141, 4.42, 7.782], [4.697, 5.555, 5.821], [2.504, 6.159, 13.792], [1.292, 6.372, 12.602], [2.021, 5.082, 5.417], [1.091, 3.98, 6.215], [3.787, 5.787, 12.814], [3.583, 8.48, 15.784], [6.965, 6.523, 6.965], [9.248, 8.354, 10.041], [4.782, 4.772, 9.635], [1.313, 6.293, 9.762], [5.476, 10.496, 8.565], [1.375, 2.285, 10.39], [4.266, 1.364, 6.603], [8.49, 2.088, 6.972], [3.159, 6.142, 5.947], [2.283, 10.496, 5.631], [5.245, 0.624, 10.013], [2.166, 3.349, 18.992], [3.993, 1.653, 9.919], [4.88, 6.214, 10.355], [9.384, 10.019, 6.592], [2.674, 8.983, 6.145], [4.204, 9.258, 6.723], [2.622, 1.268, 6.615], [8.585, 3.684, 6.628], [8.774, 4.814, 7.809], [2.877, 6.382, 7.534], [2.408, 1.212, 9.762], [6.706, 0.15, 6.396], [2.934, 7.616, 5.263], [1.292, 8.655, 6.977], [2.314, 6.702, 18.974], [8.154, 0.487, 7.123], [1.854, 2.555, 6.037], [8.273, 7.224, 9.298], [3.203, 4.519, 9.338], [4.004, 9.999, 15.353], [5.478, 3.72, 10.674], [9.471, 7.399, 7.195], [6.05, 2.786, 11.864], [7.084, 4.106, 6.038], [10.45, 4.509, 11.052], [8.282, 0.66, 10.217], [6.698, 1.33, 10.62], [3.393, 8.026, 11.578], [10.009, 3.853, 5.782], [5.543, 4.683, 8.185], [3.013, 7.617, 14.504], [10.0, 7.407, 11.18], [0.042, 2.822, 11.193], [5.893, 7.339, 12.511], [3.421, 9.634, 11.565], [2.164, 1.002, 8.175], [4.539, 6.862, 11.821], [2.068, 5.464, 8.598], [2.1, 5.046, 14.834], [0.841, 10.155, 15.575], [8.929, 0.522, 14.156], [8.352, 6.4, 7.827], [6.032, 5.204, 6.711], [10.206, 9.215, 8.968], [9.4, 3.25, 23.092], [1.895, 10.111, 22.473], [7.551, 0.491, 18.932], [6.018, 5.491, 15.909], [9.112, 5.431, 14.957], [5.104, 2.358, 15.294], [3.337, 8.511, 22.922], [10.127, 8.334, 17.653], [7.722, 4.485, 21.044], [3.59, 8.465, 19.066], [9.979, 8.594, 24.737], [5.923, 3.699, 21.731], [1.925, 1.516, 24.398], [3.106, 1.474, 22.735], [6.23, 7.39, 20.717], [5.102, 5.73, 21.841], [3.358, 1.275, 19.111], [4.154, 3.293, 22.888], [8.712, 1.332, 22.888], [0.579, 10.417, 20.808], [8.584, 8.578, 14.586], [6.836, 4.667, 23.633], [5.906, 10.379, 21.737], [7.804, 6.956, 19.295], [9.791, 6.944, 22.851], [7.238, 7.657, 24.663], [5.962, 6.531, 23.712], [7.638, 9.062, 20.931], [9.906, 10.086, 22.597], [1.53, 3.466, 22.599], [2.006, 8.562, 24.552], [6.872, 1.872, 22.023], [7.228, 3.396, 12.703], [0.652, 6.837, 24.312], [1.749, 6.726, 22.613], [10.02, 1.637, 21.255], [6.152, 0.294, 17.464], [2.374, 4.986, 20.931], [1.918, 4.942, 24.621], [5.671, 3.547, 16.83], [6.629, 10.297, 15.531], [7.894, 7.14, 16.52], [9.042, 1.716, 17.846], [2.923, 8.044, 21.013], [8.745, 5.154, 22.853], [8.863, 10.376, 16.739], [0.811, 3.312, 20.564], [4.918, 2.013, 17.981], [1.153, 6.861, 20.617], [3.049, 5.087, 22.913], [0.537, 3.299, 24.293], [5.021, 6.685, 19.089], [8.408, 8.454, 23.258], [9.921, 1.334, 24.58], [8.522, 9.086, 18.974], [10.253, 5.243, 20.745], [5.182, 9.057, 20.238], [7.405, 10.247, 23.256], [3.577, 4.953, 19.237], [9.942, 5.125, 24.633], [7.329, 2.266, 16.943], [5.422, 8.302, 22.475], [7.485, 6.813, 22.271], [2.113, 9.884, 19.386], [3.967, 6.678, 23.973], [4.333, 10.435, 23.16], [4.801, 7.706, 16.565], [6.731, 8.765, 17.983], [8.672, 5.0, 19.266], [4.466, 1.106, 20.904], [2.005, 1.588, 20.84], [0.713, 10.184, 24.186], [2.505, 8.649, 17.054], [1.892, 1.087, 17.56], [0.011, 2.501, 12.735], [10.058, 5.538, 17.75], [10.439, 8.46, 20.405], [6.93, 4.873, 18.12], [3.922, 4.472, 17.336], [4.354, 10.183, 18.197], [9.65, 3.181, 19.164], [0.966, 9.876, 17.36], [1.824, 3.372, 16.399], [4.938, 3.79, 20.05], [7.158, 6.565, 14.171], [4.035, 1.131, 14.262], [2.519, 1.967, 14.622], [10.095, 2.564, 16.383], [6.31, 6.732, 17.464], [9.764, 6.689, 16.283], [9.284, 1.901, 10.475], [8.977, 2.86, 14.34], [0.235, 9.156, 13.697], [3.088, 10.344, 12.951], [10.167, 0.157, 18.885], [0.517, 7.434, 15.162]]}, "structure_after_r2SCAN": {"cell_angstrom": [10.5, 10.5, 30.0], "elements": "O O Si Si Si O O O Si O O Si O O Si O Si O Si Si O O O O O Si O Si O O O O Si O Si Si O O Si O O O O Si O O O O O O Si O O Si O O O O O O Si O Si O Si Si O O O Si Si O O O O O O O Hf O O Hf O Hf O Hf Hf O Hf O Hf Hf O O Hf O O O Hf O O O O O O Hf O O Hf O O Hf O O Hf O Hf O Hf O Hf Hf Hf O Hf O Hf O O O Hf O O O O O O O O O Hf O O Hf O O O O O O O O O Ta La O La Ta O O Ta Ta O La La O O O", "tags": "111000111001100110111010000111100000001000100111101011110011111010111000221111211121221112211211222122211221112111112111122122111212121122111112111111111111111111111111", "positions_angstrom": [[4.858, 9.713, 10.926], [8.574, 9.601, 10.879], [0.429, 5.938, 11.08], [5.177, 0.056, 7.002], [10.236, 8.836, 7.388], [8.065, 0.122, 8.701], [4.875, 1.622, 12.455], [2.246, 10.063, 10.35], [7.971, 9.598, 14.873], [1.141, 4.42, 7.782], [4.697, 5.555, 5.821], [2.367, 5.823, 13.634], [1.15, 6.162, 12.502], [2.021, 5.082, 5.417], [1.091, 3.98, 6.215], [3.61, 5.484, 12.587], [3.498, 8.056, 15.57], [6.965, 6.523, 6.965], [9.219, 8.331, 10.008], [4.774, 4.696, 9.621], [1.24, 6.276, 9.701], [5.476, 10.496, 8.565], [1.291, 2.133, 10.42], [4.266, 1.364, 6.603], [8.49, 2.088, 6.972], [3.159, 6.142, 5.947], [2.283, 10.496, 5.631], [5.178, 0.5, 10.048], [2.014, 2.856, 18.696], [3.914, 1.509, 9.966], [4.977, 6.103, 10.363], [9.384, 10.019, 6.592], [2.674, 8.983, 6.145], [4.204, 9.258, 6.723], [2.622, 1.268, 6.615], [8.585, 3.684, 6.628], [8.774, 4.814, 7.809], [2.877, 6.382, 7.534], [2.342, 1.091, 9.774], [6.706, 0.15, 6.396], [2.934, 7.616, 5.263], [1.292, 8.655, 6.977], [2.21, 6.154, 18.677], [8.154, 0.487, 7.123], [1.854, 2.555, 6.037], [8.23, 7.219, 9.274], [3.182, 4.516, 9.342], [3.87, 9.594, 15.209], [5.411, 3.55, 10.579], [9.471, 7.399, 7.195], [5.909, 2.653, 11.827], [7.084, 4.106, 6.038], [10.35, 4.408, 10.877], [8.215, 0.594, 10.233], [6.64, 1.191, 10.648], [3.246, 7.779, 11.377], [10.009, 3.853, 5.782], [5.543, 4.683, 8.185], [2.86, 7.288, 14.279], [9.949, 7.33, 11.114], [-0.04, 2.746, 11.177], [5.629, 7.194, 12.641], [3.328, 9.382, 11.394], [2.164, 1.002, 8.175], [4.403, 6.678, 11.786], [2.068, 5.464, 8.598], [2.006, 4.679, 14.645], [0.656, 9.708, 15.416], [8.795, 0.098, 13.882], [8.352, 6.4, 7.827], [6.032, 5.204, 6.711], [10.206, 9.215, 8.968], [9.291, 2.677, 22.789], [1.785, 9.537, 22.17], [7.412, -0.05, 18.682], [5.894, 5.004, 15.63], [9.055, 4.88, 14.779], [5.164, 1.973, 15.004], [3.228, 7.938, 22.618], [9.967, 7.848, 17.368], [7.582, 3.928, 20.727], [3.507, 7.912, 18.792], [9.87, 8.021, 24.433], [5.803, 3.101, 21.421], [1.816, 0.942, 24.095], [2.997, 0.901, 22.432], [6.118, 6.805, 20.431], [4.987, 5.15, 21.522], [3.318, 0.74, 18.822], [4.045, 2.719, 22.584], [8.603, 0.758, 22.584], [0.479, 9.856, 20.525], [8.382, 8.137, 14.215], [6.727, 4.093, 23.329], [5.813, 9.801, 21.44], [7.69, 6.43, 18.98], [9.682, 6.371, 22.547], [7.129, 7.084, 24.36], [5.853, 5.957, 23.408], [7.532, 8.491, 20.647], [9.796, 9.512, 22.293], [1.421, 2.893, 22.295], [1.897, 7.989, 24.248], [6.771, 1.3, 21.717], [7.003, 3.38, 12.699], [0.542, 6.264, 24.008], [1.639, 6.153, 22.31], [9.914, 1.064, 20.948], [6.08, -0.241, 17.132], [2.253, 4.43, 20.637], [1.808, 4.368, 24.318], [5.589, 3.069, 16.619], [6.391, 9.906, 15.082], [7.791, 6.636, 16.178], [8.907, 1.163, 17.606], [2.827, 7.471, 20.716], [8.636, 4.581, 22.549], [8.456, 9.86, 16.446], [0.693, 2.755, 20.273], [4.85, 1.452, 17.654], [1.046, 6.297, 20.32], [2.94, 4.514, 22.609], [0.428, 2.726, 23.989], [4.921, 6.124, 18.783], [8.298, 7.88, 22.955], [9.812, 0.76, 24.276], [8.38, 8.548, 18.684], [10.125, 4.692, 20.475], [5.098, 8.479, 19.942], [7.296, 9.674, 22.952], [3.464, 4.419, 18.963], [9.832, 4.551, 24.33], [7.261, 1.813, 16.688], [5.313, 7.729, 22.171], [7.375, 6.242, 21.969], [2.027, 9.331, 19.118], [3.858, 6.104, 23.67], [4.224, 9.862, 22.856], [4.696, 7.219, 16.286], [6.61, 8.229, 17.663], [8.561, 4.456, 18.994], [4.377, 0.55, 20.623], [1.904, 1.043, 20.528], [0.604, 9.61, 23.882], [2.406, 8.122, 16.82], [1.833, 0.574, 17.326], [-0.113, 2.509, 12.725], [9.999, 5.021, 17.525], [10.354, 7.906, 20.107], [6.847, 4.368, 17.819], [3.803, 3.923, 17.074], [4.283, 9.641, 17.946], [9.507, 2.641, 18.891], [0.922, 9.376, 17.175], [1.655, 2.96, 16.188], [4.819, 3.198, 19.726], [7.078, 5.986, 13.865], [4.027, 0.72, 14.121], [2.532, 1.573, 14.515], [9.991, 1.982, 16.165], [6.212, 6.244, 17.164], [9.664, 6.192, 16.08], [9.19, 1.844, 10.488], [8.728, 2.427, 14.286], [0.11, 8.729, 13.51], [3.014, 10.047, 12.796], [10.054, -0.385, 18.578], [0.364, 6.978, 14.939]]}, "run_times": ["melt and quench of 2 cells with the learned potential PET-MAD, 64 runs (168 atoms): 2,310 to 6,753 s each on 4 vCPUs (AMD EPYC, Intel Xeon).", "r²SCAN relaxation, 128 runs (168 atoms): 128 to 709 s each on 16 vCPUs (AMD EPYC, Intel Xeon).", "HSE06 single point, 4 runs (168 atoms): 451 to 754 s each on 16 vCPUs (AMD EPYC)."]}